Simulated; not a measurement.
{"formula": "Ir2GaAl", "space_group": "Fm-3m", "property": "orbital make-up of the electronic states", "method": {"name": "r²SCAN, with Löwdin's projections of the states", "program": "our DFT code", "known_error": "In our tests on 61 crystals, our DFT code and VASP agreed within 0.05 eV on a centre and 1 point on a share nine times in ten, but another choice of orbitals often changes a share by 10 to 60% of itself, and typically moves a centre by 0.1 eV, or by 0.3 for an early metal's d and 0.7 for a metal's p."}, "notes": ["Our DFT code projects the states on free atoms' orbitals, made orthogonal by Löwdin's method, and our own script averages over energy, so counts and shares are approximate.", "A shell's centre is the mean energy of the middle 80% of its filled states, over all its element's atoms, and its marks are the means around their 10% and 90% points. Its count includes its share of the bonds, so a formally empty shell has one too.", "Energies are from the Fermi level, and states are counted down to −12 eV, or −17 for Ga 4s, Ga 4p and Al 3p. A shell may have gaps between its marks, so its centre is a mean and needn't be a level. Weight in a distant band can pull a mark far out, and the centre too.", "Densities of states are of both spins, and are converged to about 5%, except beside narrow peaks and in dips. Those at the Fermi level are averaged over about 0.1 eV, so beside a steep edge they take in its tail.", "The rest of the states lies in shells that aren't named, such as most elements' outer s, or in no orbital, as between the atoms. Most metals' empty p shells aren't projected on, so their neighbours' counts and shares take in part of that weight.", "These states are calculated without spin–orbit coupling, which would split Ir 5d."], "structure": {"cell": {"a": 6.017}, "sites": [["Ir", "8c", 0.25, 0.25, 0.25], ["Ga", "4a", 0, 0, 0], ["Al", "4b", 0.5, 0.5, 0.5]], "relaxed_in": "r²SCAN", "starting_structure": "a calculated one from the Materials Project"}, "values": {"filled_shells": {"Ir 5d": {"electrons_per_atom": 8.1, "centre_eV": -4.11, "lower_mark_eV": -6.9, "upper_mark_eV": -2.1}, "Ga 4s": {"electrons_per_atom": 0.9, "centre_eV": -9.38, "lower_mark_eV": -11.6, "upper_mark_eV": -6.1}, "Ga 4p": {"electrons_per_atom": 2.2, "centre_eV": -5.92, "lower_mark_eV": -9.5, "upper_mark_eV": -2.4}, "Al 3p": {"electrons_per_atom": 2.1, "centre_eV": -5.89, "lower_mark_eV": -10.4, "upper_mark_eV": -2.5}}, "states_at_the_fermi_level_per_eV_per_atom": 0.24, "mean_states_per_eV_per_atom_in_ranges_from_the_fermi_level": {"−1.5 to 0 eV": 0.14, "−0.3 to 0 eV": 0.17, "0 to 0.3 eV": 0.72, "0 to 1.5 eV": 0.5}, "shares_at_the_fermi_level_percent": {"Ir 5d": 72, "Ga 4p": 9, "Al 3p": 8, "Ga 4s": 3, "the rest": 8}, "states_at_the_fermi_level_per_eV_per_atom_of_its_element": {"Ir 5d": 0.34, "Ga 4s": 0.032, "Ga 4p": 0.084, "Al 3p": 0.072}}, "ground_state": {"method": "r²SCAN", "program": "our DFT code", "energy_above_hull_meV_per_atom": 16, "magnetic_order": "none"}, "notes_on_the_results": {"notes": ["Within 1.5 eV of the Fermi level the density of states, per eV and atom and averaged over about 0.1 eV, is highest (0.99) at +0.25 eV. It stays above half of that from +0.08 to +0.62 eV. Within 1.5 eV of the Fermi level it is lowest (0.095) at −0.45 eV."]}, "run_times": {"this_property": ["Our DFT code, r²SCAN single point with density of states (4 atoms, 10×10×10 k-mesh, 19×19×19 k-mesh for the density of states): 10 s on 4 vCPUs (AMD EPYC)."]}}